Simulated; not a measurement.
{"formula": "ScZr2Au", "space_group": "P4mm", "property": "orbital make-up of the electronic states", "method": {"name": "r²SCAN, with Löwdin's projections of the states", "program": "our DFT code", "known_error": "In our tests on 61 crystals, our DFT code and VASP agreed within 0.05 eV on a centre and 1 point on a share nine times in ten, but another choice of orbitals often changes a share by 10 to 60% of itself, and typically moves a centre by 0.1 eV, or by 0.3 for an early metal's d and 0.7 for a metal's p."}, "notes": ["Our DFT code projects the states on free atoms' orbitals, made orthogonal by Löwdin's method, and our own script averages over energy, so counts and shares are approximate.", "A shell's centre is the mean energy of the middle 80% of its filled states, over all its element's atoms, and its marks are the means around their 10% and 90% points. Its count includes its share of the bonds, so a formally empty shell has one too.", "Energies are from the Fermi level, and states are counted down to −12 eV, or −17 for Sc 3d and Zr 4d. A shell may have gaps between its marks, so its centre is a mean and needn't be a level. Weight in a distant band can pull a mark far out, and the centre too.", "Densities of states are of both spins, and are converged to about 5%, except beside narrow peaks and in dips. Those at the Fermi level are averaged over about 0.1 eV, so beside a steep edge they take in its tail.", "The rest of the states lies in shells that aren't named, such as most elements' outer s, or in no orbital, as between the atoms. Most metals' empty p shells aren't projected on, so their neighbours' counts and shares take in part of that weight.", "The d shell of Sc is wide enough to take in part of the neighbours' states, so its weight in the filled states and at the Fermi level can be too high.", "These states are calculated without spin–orbit coupling, which would split Au 5d."], "caution": "The crystal's structure or ground state is in some doubt; see the notes after the results.", "structure": {"cell": {"a": 3.257, "c": 8.173}, "sites": [["Sc", "1a", 0, 0, 0], ["Zr", "1a", 0, 0, 0.4524], ["Zr", "1b", 0.5, 0.5, 0.7167], ["Au", "1b", 0.5, 0.5, 0.2146]], "relaxed_in": "r²SCAN", "starting_structure": "a calculated one from the Alexandria database"}, "values": {"filled_shells": {"Sc 3d": {"electrons_per_atom": 1.8, "centre_eV": -1.57, "lower_mark_eV": -5.2, "upper_mark_eV": -0.2}, "Zr 4d": {"electrons_per_atom": 3.1, "centre_eV": -1.35, "lower_mark_eV": -3.6, "upper_mark_eV": -0.4}, "Au 5d": {"electrons_per_atom": 9.6, "centre_eV": -5.23, "lower_mark_eV": -5.9, "upper_mark_eV": -4.0}}, "states_at_the_fermi_level_per_eV_per_atom": 0.7, "mean_states_per_eV_per_atom_in_ranges_from_the_fermi_level": {"−1.5 to 0 eV": 0.98, "−0.3 to 0 eV": 0.79, "0 to 0.3 eV": 0.85, "0 to 1.5 eV": 1.11}, "shares_at_the_fermi_level_percent": {"Zr 4d": 49, "Sc 3d": 28, "Au 5d": 2, "the rest": 21}, "states_at_the_fermi_level_per_eV_per_atom_of_its_element": {"Sc 3d": 0.78, "Zr 4d": 0.68, "Au 5d": 0.064}}, "ground_state": {"method": "r²SCAN", "program": "our DFT code", "energy_above_hull_meV_per_atom": 93, "magnetic_order": "ferromagnetic", "kind_of_order_is_decided_in_this_method": false}, "notes_on_the_results": {"notes": ["Within 1.5 eV of the Fermi level the density of states, per eV and atom and averaged over about 0.1 eV, is highest (1.44) at the upper end of that range. Within 1.5 eV of the Fermi level it is lowest (0.69) at +0.05 eV.", "The remaining notes are on the crystal's structure and ground state.", "The magnetic order is undecided, since the lowest states are too close to rank with confidence. DFT often gives a metal weak moments that the real one lacks, so this one's may not be real."]}, "run_times": {"this_property": ["Our DFT code, r²SCAN single point with density of states (4 atoms, 605 k-points, 3,200-point k-mesh for the density of states, spin-polarised): 83 s on 4 vCPUs (AMD EPYC)."]}}